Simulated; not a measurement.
{"material": "amorphous Si₆₆Zn₁₈Al₁₆ oxide", "nominal_atomic_percent": {"Al": 5.84, "O": 63.5, "Si": 24.09, "Zn": 6.57}, "how_its_cells_were_made": "The learned potential PET-MAD-S 1.6 cooled 6 melts of about 101 atoms (starting temperature 4000 to 4400 K) at 89 to 96 K/ps, with its pressure corrected to DFT's, to 45% of their starting temperature, and then to 300 K in a few ps. VASP, in r²SCAN+rVV10 without spin, then relaxed each glass's atoms and volume at 0 K. Springs kept the hot anions from pairing. So fast a quench leaves more disorder than a real glass has, and the composition may really crystallise or unmix.", "cell": "Number 2 of 6. One cell's values scatter about the glass's.", "atoms_in_the_cell": {"Al": 6, "O": 63, "Si": 24, "Zn": 6}, "structure": {"method": "A learned potential's quench, last relaxed in r²SCAN+rVV10 by our DFT code.", "cubic_cell_side_angstrom": 10.997, "positions_angstrom": {"Al": [[6.21, 6.1, 10.53], [10.43, 6.85, 6.86], [8.65, 4.29, 6.65], [4.48, 7.53, 8.96], [6.92, 0.14, 9.87], [7.83, 3.37, 3.7]], "O": [[10.17, 5.14, 5.97], [10.4, 6.34, 3.61], [5.77, 8.18, 7.78], [8.75, 7.41, 6.36], [4.67, 1.35, 2.21], [7.71, 4.21, 5.18], [7.14, 0.14, 2.36], [9.04, 2.16, 3.76], [7.12, 9.32, 5.77], [2.22, 10.69, 2.84], [10.13, 2.64, 10.2], [4.83, 10.41, 6.47], [1.6, 2.88, 0.14], [6.73, 2.39, 0.81], [2.74, 2.22, 3.55], [4.94, 6.48, 3.18], [10.24, 0.76, 8.32], [5.1, 5.19, 6.39], [7.48, 7.28, 10.07], [1.52, 2.0, 8.65], [0.56, 6.14, 10.16], [3.88, 2.51, 9.84], [5.37, 5.82, 8.96], [7.2, 7.13, 4.24], [9.17, 3.06, 7.7], [2.63, 8.71, 1.09], [5.79, 3.27, 8.2], [1.66, 10.54, 8.09], [5.45, 9.09, 2.72], [0.62, 8.6, 2.95], [7.38, 4.74, 10.57], [6.34, 2.47, 3.38], [2.92, 6.7, 9.43], [4.94, 7.4, 10.83], [9.27, 8.75, 4.17], [7.95, 1.45, 9.51], [2.82, 8.21, 7.19], [4.76, 1.61, 4.98], [5.58, 4.92, 1.13], [2.58, 0.31, 5.4], [7.69, 8.7, 1.31], [5.84, 10.37, 0.37], [3.85, 1.68, 7.36], [3.63, 9.17, 9.3], [0.62, 0.5, 10.54], [9.85, 8.13, 10.95], [0.96, 8.54, 9.32], [4.91, 8.07, 5.27], [5.53, 0.63, 9.01], [9.83, 7.22, 8.5], [0.12, 3.78, 3.64], [0.3, 7.77, 5.55], [1.65, 5.42, 4.75], [2.99, 5.4, 1.73], [7.47, 5.27, 7.58], [2.23, 4.35, 8.99], [10.76, 1.95, 1.72], [3.1, 8.28, 3.61], [1.02, 6.18, 7.53], [8.01, 9.78, 9.87], [0.43, 1.18, 4.13], [7.94, 4.28, 2.23], [4.36, 3.98, 3.36]], "Si": [[4.84, 2.0, 8.61], [10.53, 2.23, 3.29], [4.49, 5.22, 2.3], [0.23, 1.98, 0.18], [5.64, 9.03, 6.39], [2.34, 2.92, 9.68], [8.27, 8.5, 10.79], [1.65, 5.81, 8.97], [3.99, 0.72, 6.09], [7.07, 4.0, 0.92], [5.87, 4.82, 7.75], [2.24, 9.07, 8.43], [4.49, 2.31, 3.56], [10.65, 7.92, 4.04], [0.04, 5.17, 4.55], [1.98, 0.81, 3.98], [6.55, 9.75, 1.73], [9.3, 2.0, 8.9], [6.29, 1.48, 2.07], [4.7, 8.01, 3.68], [10.77, 7.53, 9.77], [8.06, 8.16, 5.09], [2.12, 9.09, 2.58], [0.74, 0.6, 8.88]], "Zn": [[7.76, 7.23, 8.11], [4.17, 9.46, 0.1], [3.0, 6.87, 0.4], [2.2, 4.2, 3.28], [2.16, 6.96, 5.95], [6.37, 5.74, 5.14]]}}, "density": {"method": "The volume that VASP's r²SCAN+rVV10 gave after the learned potential's quench.", "known_error": "It was 4% from the measured density (root mean square) in 45 oxide glasses and dense films.", "g_per_cm3": 2.79}, "thermal_conductivity": {"method": "Calculated by the harmonic theory of Allen and Feldman, in r²SCAN+rVV10 without spin, by our plane-wave PAW DFT code. That relaxed the cell's atoms again at its volume, to 0.003 eV/Å, and found its force constants by perturbation theory, at 500 eV and Γ. They were interpolated to 4×4×4 wavevectors, with the long-ranged forces of the Born charges. A mode's diffusivity sums its couplings to the others by the heat flux, and we gave that sum's delta function a Gaussian's standard deviation of 1.5 meV, which is four spacings of the lower half of the modes. The modes have Bose–Einstein statistics, and the structure is frozen at every temperature. Anharmonicity, the long free paths of sound waves, any electrons' heat and a film's interfaces are left out.", "known_error": "It usually reads low, and it failed its check on films. For about 55 bulk oxide glasses at room temperature, it gave a median 0.8 of the measured value, and 0.65 to 1.1 for eight in ten. About a quarter of those were measured as diffusivities, which we multiplied by our own heat capacities. For 19 oxide and nitride films the median was 0.8 too, but that range was 0.5 to 1.6, and it predicted the changes between one laboratory's films no better than assuming none. In–Zn and In–Ga–Zn oxides read 0.45 to 0.75, and no oxide of Hf or Zr could be checked. Other temperatures are nearly unchecked, and the cold values can be much lower still, as Si₃N₄'s was at 100 K.", "at_300_k_w_per_m_k": 0.859, "along_x_y_and_z_at_300_k_w_per_m_k": [0.895, 0.977, 0.706], "by_temperature_w_per_m_k": {"100 K": 0.425, "150 K": 0.589, "200 K": 0.707, "250 K": 0.794, "300 K": 0.859, "400 K": 0.948, "500 K": 1.0, "600 K": 1.04}}, "dielectric_response": {"method": "Perturbation theory in r²SCAN+rVV10 by our DFT code, on a shifted 2×2×2 mesh, with the ions' part from the harmonic modes at Γ. One soft mode can dominate that part in a cell.", "known_error": "These weren't themselves checked against measurements. In 356 oxide cells both constants were a median 2% above those of a method in VASP, whose static constant erred by about 25% against measured oxides. That one was 1.6 to 1.8 times too high for five of nine films with much La or Zr, and only 0.4 to 0.6 of the four highest measured constants, those of Nb₂O₅, SrTa₂O₆, LaLuO₃ and a bismuth borate.", "electronic_dielectric_constant": 2.43, "static_dielectric_constant": 5.44, "mean_born_charges_e": {"Al": 2.73, "O": -1.66, "Si": 3.17, "Zn": 2.04}}, "run_times": ["r²SCAN+rVV10 relaxation, perturbation theory with a field and Allen–Feldman sums in our DFT code (99 atoms): 290 s on 16 vCPUs (AMD EPYC)."]}